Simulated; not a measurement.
{"title": "A matched pair for the selective deposition of In₂O₃: InCp, with SiMe₃(NMe₂) as the inhibitor, on Mo(110) and on Al₂O₃", "precursor": "InCp [(cyclopentadienyl)indium]", "inhibitor": "SiMe₃(NMe₂) [(dimethylamino)trimethylsilane]", "co-reactant": "H₂O [water]", "series": ["Selective deposition: each precursor, after SiMe₃(NMe₂) [(dimethylamino)trimethylsilane], on two surfaces. The first is bare Mo(110), and the second is amorphous Al₂O₃ with 7.2 OH per nm²"], "method": "Plane-wave PAW DFT, on periodic slabs. Learned potentials quenched any glass and proposed the poses and paths, and r²SCAN+rVV10 refined the lowest, so it gives the structures, bond lengths and charges. The other functionals' energies are single points on those structures, with hybrids only where the slab has a gap. A lower pose or path may exist, and only a few sorts of first reaction were searched. On a layer those were up to three sorts at what is left of the surface, and one attack on the inhibitor.", "known_errors": "Such calculations failed our test of whether they predict a measured selectivity. A kinetic rule, which we fixed beforehand, turned their energies into a call of growth on one surface, on the other, or with no selectivity. It was right for 22 of 50 published cases (44%), where always saying “no selectivity” is right for 25. Of the 25 selective cases it got 6 and had 3 backwards, and it called 9 of the other 25 selective. Where all the functionals agreed it was right for 19 of 38. On 24 further cases it got 11, as does that same guess. This tests the slabs, the energies and that rule together, and says nothing of any one energy's accuracy. The simpler comparisons of rates that are given here weren't tested themselves, and neither they nor the methods' agreement should be read as a forecast of whether or where a film grows. Each surface is one small, ideal patch, which is taken to stay as it is. A rate is that of the most reactive site that was found, however scarce, so a face with few such sites can seem as reactive as one with many. Steps, grain boundaries, dirt, later reactions, the precursor's decomposition in the gas and the growth of nuclei are left out, so a ratio of first steps' rates isn't a film's selectivity. This method's transition states missed our check against measurements: r²SCAN+rVV10 put 18 of 19, mostly of small molecules on silicon and metals, lower against the gas than experiments do, and was off by 0.38 eV on average (76% of their mean size, or 3.7 decades in a rate at 250 °C), and rev-vdW-DF2 by 0.30 eV (59%). A second check judged r²SCAN+rVV10's mean errors by pass marks that we fixed beforehand. Its measurements are mostly of small molecules, and its desorptions mostly of weakly bound ones, near 200 K. The 55 free-energy barriers to desorption from metals were 22% off, mostly too high, which passes, but is no better than guessing one value for all (rev-vdW-DF2 was 30% off, mostly too low, and misses). Without Au and Ag r²SCAN+rVV10's error is 32%, which would miss. The 31 on bare oxides and graphite were 18% off, which passes (rev-vdW-DF2 was 29% off, and misses). The 20 prefactors of desorption were 1.5 decades off, mostly too high, which only just passes, but is no better than guessing one value for all. The 16 free-energy barriers to a first reaction on metals were 26% off, mostly too low, which misses (rev-vdW-DF2 was 26% off, mostly too low, and misses). The 14 free-energy barriers to a layer's decomposition on metals were 51% off, mostly too high, which misses, and is no better than guessing one value for all (rev-vdW-DF2 was 50% off, and misses). The worst was four times too high, in a perfect layer that left its fragments no free site, and 3 more layers gave no value. The 10 chances that a precursor reacts at a collision were 4.2 decades off, too high in 8, which misses, and is no better than guessing one value for all (rev-vdW-DF2 was 4.0 decades off, too high in 8, and misses). About half of those references are our estimates from the dose that saturates a face, whereas the calculation is for its best site. The 12 chances that H₂ or CH₄ reacts at a collision with a metal were 1.6 decades off, too high in 12, which passes (rev-vdW-DF2 was 1.0 decades off, too high in 10, and passes). The 43 full layers' densities were 27% off, which misses. On metals the outcome was right for 42 of 43 molecules that react on heating, and 18 of 27 that leave whole, which misses. Another 5 of its slowest cases hadn't ended. No rate was checked for a precursor of Mo, Ru or Hf, on a native oxide, or for any precursor on a layer. The Al₂O₃ slab isn't in its lowest form. The values here count from the slab as it was prepared, unless they say otherwise.", "definitions": "Energies are electronic ones, in eV, with no zero-point term. A binding energy, a top and a reaction energy count from the surface and the molecule apart, and are negative where they lie lower. A reaction's top is its highest saddle, or what stands in for one, and its products may lie higher still. Its barrier is that top above the whole molecule's bound state, as it's given. No barrier was searched between that state and the gas or a path's start, so the desorption barrier is taken as the binding's size. A reaction's values are those of the site where its path was followed, and its product may lie lower at another. A table of the fastest reaction's rates takes each method's own fastest at each temperature. But on a layer each reaction's way in from the gas was followed too, and gives the top where it's the harder step. A layer's loss counts from the intact layer, with any co-reactant apart. It's that of one of the better-held molecules, so a weaker one may go sooner, and the last ones later. A method that has no value for it is given r²SCAN+rVV10's in the fates. Those and the uptakes are a freshly dosed layer's, before any co-reactant. A star marks what is bound to the surface, and ·H a molecule or ligand that has taken up a hydrogen.", "rates": {"about": "Rates are by transition-state theory, from each named method's energies on r²SCAN+rVV10's structures, with a value for each temperature. The spread is the range of the methods' logarithms. rev-vdW-DF2 and optB88-vdW are close kin, so their agreement shows little. Gases are ideal, with their translation, rigid rotation, symmetry number and spin. Calculated vibrations are r²SCAN+rVV10's harmonic ones, of the whole molecule and of the surface's light atoms that it engages. A small imaginary one counts as real, and any under 50 cm⁻¹ is raised to that. Estimated vibrations come from a rule of ours, which turns a gas's rigid motions into soft vibrations and is fitted to calculated ones, so their prefactors are only typical ones. On 919 calculated states, most of them outside that fit, it misses the free energy's thermal part by 12% on average (about 13-fold in a rate at 280 °C), and by far more with bulky ligands, so it's shifted to match a like calculated state where there is one. For a bulky precursor that is bonded or reacting on an insulator's layer, that shift instead comes from fits of ours to how tightly its structure is held, made on about 4,000 calculated states. With each face left out in turn, they miss those states' thermal part by 5% on average (about threefold in a rate at 250 °C). They're less sure in the most crowded states, and at a top that is no saddle. On a conductor's layer the same fits are used, and are less sure, since they were made on insulators. They're corrected there by half of their mean miss on the clean face, for that precursor or else for others. Every site is taken to cover 0.2 nm², to match the calculated one, to ignore its neighbours and to trap each molecule that strikes it while it's empty. Desorption follows from that by detailed balance. “At once” marks a constant over kT/h, about 10¹³ s⁻¹, where this theory fails and no spread is given. A reaction's rate is how fast an unreacted site is converted for good, if that were its only reaction. A product can fall back until its by-product leaves, or until a further step uses it up, which is assumed to take a second. Only the time that a site spends unreacted is counted, so a rate can exceed that step's. A layer's group that leaves as a molecule counts as lost only once it's in the gas. An H atom that splits off an arriving molecule on a metal is assumed not to return. The rate includes the wait for a molecule, so it can't exceed the collisions, and methods that all reach that limit may still differ on the barrier. Tunnelling, other conformers and a weakly bound molecule's free gliding are left out, so the spread isn't the whole error. These are single steps on an ideal face, and not rates of growth.", "celsius": [150, 250, 350], "pressures_Pa": {"precursor": 10, "inhibitor": 100, "co-reactant": 100}}, "surfaces": {"Mo(110)": {"is": "bare Mo(110)", "work_function_eV": {"r²SCAN+rVV10": 4.74}}, "Al₂O₃": {"is": "amorphous Al₂O₃ with 7.2 OH per nm²", "note": "This is one patch of 1.1 nm² of one glass, whose sites differ from each other and from other patches'.", "slab's_band_edges_from_the_vacuum_eV": {"r²SCAN+rVV10": {"highest_filled": -6.72, "lowest_empty": -2.14}, "HSE06-D3(BJ)": {"highest_filled": -7.6, "lowest_empty": -1.92}}}}, "precursor_on_the_clean_surfaces": {"Mo(110)": {"cell": "1.12 nm², 64 atoms before the gas, 3×3 k-points and 510 eV", "doubts": ["Some of these results are doubtful; see the notes after them."], "whole_molecule": {"shortest_distances_Å": {"its In to the face's Mo": 2.8, "its C to the face's Mo": 2.32, "its H to the face's Mo": 2.01}, "its_most_stretched_bond": "In–C, by 48%", "bader_charge_of_the_bound_molecule_e": -0.6, "binding_energy_eV": {"r²SCAN+rVV10": -2.71, "rev-vdW-DF2": -2.35, "optB88-vdW": -2.24, "spread": "0.47 eV (17%)"}, "vibrations": "calculated", "desorption": {"log10_prefactor_per_second_at_250_C": 17.1, "log10_rate_constant_per_second": {"r²SCAN+rVV10": [-15.2, -9.0, -4.8], "rev-vdW-DF2": [-10.8, -5.5, -1.8], "optB88-vdW": [-9.6, -4.4, -1.0], "spread": [5.6, 4.6, 3.8]}}}, "fastest_reaction_by_r²SCAN+rVV10_at_250_C": {"equation": "InCp → In* + C₅H₅*", "doubts": ["Some of these results are doubtful; see the notes after them."], "sort": "scission of its In–C₅H₅ bond", "lengths_at_its_top_Å": {"In–C, parting": 2.79}, "bader_charge_of_the_gas's_atoms_at_its_end_e": -1.04, "vibrations": "calculated", "log10_prefactor_per_second_at_250_C": 12.8, "notes_on_the_results": {"doubts": ["One of its bonds parts where no saddle was located, so its saddle is that of another stage."]}}, "other_reactions": [{"equation": "InCp → C₅H₄In* + H*, by C–H scission"}], "notes_on_the_results": {"doubts": ["The bound molecule has a bond far longer than in the gas (In–C, by 48%), so it's only loosely called whole. Its binding, and the barriers that count from it, are those of a molecule that has already opened or partly come apart."]}}}, "inhibitor_on_the_clean_surfaces": {"Mo(110)": {"cell": "1.12 nm², 64 atoms before the gas, 3×3 k-points and 510 eV", "whole_molecule": {"shortest_distances_Å": {"its N to the face's Mo": 2.45}, "its_most_stretched_bond": "Si–N, by 5%", "bader_charge_of_the_bound_molecule_e": -0.12, "binding_energy_eV": {"r²SCAN+rVV10": -1.33, "rev-vdW-DF2": -1.1, "optB88-vdW": -1.15, "spread": "0.23 eV (17%)"}, "vibrations": "calculated", "desorption": {"log10_prefactor_per_second_at_250_C": 18.6, "log10_rate_constant_per_second": {"r²SCAN+rVV10": [3.2, 6.1, 8.1], "rev-vdW-DF2": [5.9, 8.4, 10.0], "optB88-vdW": [5.3, 7.9, 9.6], "spread": [2.7, 2.3, 1.9]}}}, "fastest_reaction_by_r²SCAN+rVV10_at_250_C": {"equation": "SiMe₃(NMe₂) → C₅H₁₄NSi* + H*, by C–H scission", "doubts": ["Some of these results are doubtful; see the notes after them."], "sort": "scission of one of its C–H bonds", "lengths_at_its_top_Å": {"C–H, parting": 1.43}, "bader_charge_of_the_gas's_atoms_at_its_end_e": -1.11, "reaction_energy_eV": {"r²SCAN+rVV10": -2.35, "rev-vdW-DF2": -2.03, "optB88-vdW": -1.97, "spread": "0.38 eV (16%)"}, "vibrations": "calculated", "log10_prefactor_per_second_at_250_C": 12.0, "notes_on_the_results": {"doubts": ["Its reaction energy is that of a lower form of the product, to which no way was calculated."]}}, "other_reactions": [{"equation": "SiMe₃(NMe₂) → SiC₄H₁₂N* + CH₃*", "doubts": ["Some of these results are doubtful; see the notes after them."], "r²SCAN+rVV10": {"reaction_energy_eV": -2.36}, "notes_on_the_results": {"doubts": ["Its reaction energy is that of a lower form of the product, to which no way was calculated."]}}, {"equation": "SiMe₃(NMe₂) → SiMe₃* + NMe₂*", "doubts": ["Some of these results are doubtful; see the notes after them."], "r²SCAN+rVV10": {"reaction_energy_eV": -2.42}, "notes_on_the_results": {"doubts": ["No path was found.", "On its path the molecule comes near its periodic image, so the values include that contact."]}}]}, "Al₂O₃": {"cell": "1.11 nm², 111 atoms before the gas, 1×1 k-points and 540 eV", "whole_molecule": {"shortest_distances_Å": {"its N to the face's Al": 2.11}, "its_most_stretched_bond": "Si–N, by 6%", "bader_charge_of_the_bound_molecule_e": 0.01, "binding_energy_eV": {"r²SCAN+rVV10": -1.18, "rev-vdW-DF2": -1.04, "optB88-vdW": -1.27, "HSE06-D3(BJ)": -1.15, "ωB97M-V": -1.3, "spread": "0.26 eV (22%)"}, "vibrations": "calculated", "desorption": {"log10_prefactor_per_second_at_250_C": 20.1, "log10_rate_constant_per_second": {"r²SCAN+rVV10": [7.9, 10.2, 11.8], "rev-vdW-DF2": [9.6, 11.6, 12.9], "optB88-vdW": [6.8, 9.4, 11.1], "HSE06-D3(BJ)": [8.2, 10.5, 12.0], "ωB97M-V": [6.4, 9.1, 10.8], "spread": [3.2, 2.5, 2.1]}}}, "fastest_reaction_by_r²SCAN+rVV10_at_250_C": {"equation": "O–H* + SiMe₃(NMe₂) → O–SiMe₃* + HNMe₂", "doubts": ["Some of these results are doubtful; see the notes after them."], "sort": "exchange of its NMe₂ with the face's O–H", "lengths_at_its_top_Å": {"O–H, parting": 1.99, "H–N, forming": 1.04, "Si–O, forming": 2.71}, "reaction_energy_with_the_by_product_in_the_gas_eV": {"r²SCAN+rVV10": -1.04, "rev-vdW-DF2": -0.95, "optB88-vdW": -1.1, "HSE06-D3(BJ)": -1.12, "ωB97M-V": -1.07, "spread": "0.17 eV (16%)"}, "desorption_barrier_of_the_by_product_eV": {"r²SCAN+rVV10": 0.86, "rev-vdW-DF2": 0.82, "optB88-vdW": 0.94, "HSE06-D3(BJ)": 0.86, "ωB97M-V": 0.81, "spread": "0.13 eV (15%)"}, "vibrations": "calculated", "log10_prefactor_per_second_at_250_C": 13.1, "notes_on_the_results": {"doubts": ["Its saddle is very loose, or another motion's."]}}, "other_reactions": [{"equation": "SiMe₃(NMe₂) → SiMe₃* + NMe₂*", "r²SCAN+rVV10": {"reaction_energy_eV": 0.02}, "notes_on_the_results": {"doubts": ["At 250 °C its product mostly falls back."]}}]}}, "inhibitor_layers": {"Mo(110)": {"form": "a layer of SiC₅H₁₄N from SiMe₃(NMe₂), held by C–Mo and N–Mo bonds (SiMe₃(NMe₂) → SiC₅H₁₄N* + ½ H₂)", "molecules_in_the_cell": 3, "molecules_per_nm2": 2.0, "height_Å": 5.5, "bonds_to_the_face": {"C–Mo": {"for_each_molecule": 2.3, "mean_Å": 2.36}, "N–Mo": {"for_each_molecule": 1.0, "mean_Å": 2.44}}, "share_of_the_face_hidden_from_above": 0.82, "widest_opening_from_above_Å": 1.9, "widest_opening_with_one_missing_Å": 7.2, "energy_of_adding_the_first_eV": {"r²SCAN+rVV10": -1.64, "rev-vdW-DF2": -1.46, "optB88-vdW": -1.42, "spread": "0.22 eV (13%)"}, "loss_by_heat": {"equation": "C₅H₁₄NSi* → CH₂* + C₄H₁₂NSi*", "doubts": ["Only the scission of one of each molecule's Si–C bonds was searched. Its other bonds may part far sooner.", "Some of these results are doubtful; see the notes after them."], "reaction_energy_eV": {"r²SCAN+rVV10": -0.34, "rev-vdW-DF2": -0.27, "optB88-vdW": -0.13, "spread": "0.21 eV (62%)"}, "vibrations": "calculated and estimated", "log10_rate_of_crossing_its_top_per_molecule_per_second": {"r²SCAN+rVV10": [9.5, 10.1, 10.5], "rev-vdW-DF2": [9.8, 10.3, 10.7], "optB88-vdW": [8.6, 9.4, 9.9], "spread": [1.2, 0.9, 0.8]}, "notes_on_the_results": {"doubts": ["By r²SCAN+rVV10 at 250 °C its product mostly falls back, so its rate of crossing is an upper limit on its decomposing by this path.", "In C₅H₁₄NSi* → CH₂* + C₄H₁₂NSi* nothing was followed to the gas. Its products lie where the path ended, which may be far above their lowest places. So the molecule may decompose nearly as fast as it crosses that top."]}}, "loss_by_H₂O": {"equation": "C₅H₁₄NSi* + H₂O → SiMe₃(NMe₂) + OH*", "doubts": ["Some of these results are doubtful; see the notes after them."], "reaction_energy_with_the_by_product_in_the_gas_eV": {"r²SCAN+rVV10": 0.45, "rev-vdW-DF2": 0.39, "optB88-vdW": 0.39, "spread": "0.06 eV (13%)"}, "the_same_with_the_product_settled_to_a_lower_form_which_the_rates_do_not_use_eV": {"r²SCAN+rVV10": -0.12, "rev-vdW-DF2": -0.11, "optB88-vdW": -0.07, "spread": "0.05 eV (42%)"}, "vibrations": "calculated", "log10_rate_per_molecule_per_second": {"r²SCAN+rVV10": [1.1, 1.3, 1.6], "rev-vdW-DF2": [0.4, 0.8, 1.1], "optB88-vdW": [1.3, 1.5, 1.7], "spread": [0.9, 0.7, 0.6]}, "notes_on_the_results": {"doubts": ["This is of H₂O's binding. The face has rearranged under the bound molecule, in that 1 of its Mo–H and 1 of its Mo–C bonds parted. The binding includes that, and no barrier to it was searched for.", "The layer is crowded, in that its weakest molecule gains 0.4 eV less than a lone one in r²SCAN+rVV10. Any one molecule's loss can relieve that, so a fast loss may only thin the layer."]}}}, "Al₂O₃": {"form": "a layer of SiC₃H₉ from SiMe₃(NMe₂), held by Si–O bonds, in place of some of the face's H (SiMe₃(NMe₂) + H* → SiC₃H₉* + C₂H₇N)", "molecules_in_the_cell": 3, "molecules_per_nm2": 2.7, "height_Å": 3.8, "bonds_to_the_face": {"Si–O": {"for_each_molecule": 1.0, "mean_Å": 1.63}}, "share_of_the_face_hidden_from_above": 0.8, "widest_opening_from_above_Å": 3.7, "widest_opening_with_one_missing_Å": 4.5, "face's_protons_left_in_the_cell": {"O–H": 5}, "energy_of_adding_the_first_eV": {"r²SCAN+rVV10": -1.11, "rev-vdW-DF2": -0.98, "optB88-vdW": -1.13, "HSE06-D3(BJ)": -1.21, "ωB97M-V": -1.12, "spread": "0.23 eV (21%)"}, "loss_by_heat": {"equation": "C₃H₉OSi* + H* → C₃H₁₀OSi", "note": "In r²SCAN+rVV10 its top is crossed far faster than this, and the rate is set by the escape of what leaves.", "reaction_energy_with_the_by_product_adsorbed_eV": {"r²SCAN+rVV10": 0.43, "rev-vdW-DF2": 0.39, "optB88-vdW": 0.38, "HSE06-D3(BJ)": 0.45, "ωB97M-V": 0.38, "spread": "0.07 eV (16%)"}, "reaction_energy_with_the_by_product_in_the_gas_eV": {"r²SCAN+rVV10": 1.61, "rev-vdW-DF2": 1.56, "optB88-vdW": 1.82, "HSE06-D3(BJ)": 1.65, "ωB97M-V": 1.65, "spread": "0.26 eV (16%)"}, "vibrations": "calculated", "log10_rate_per_molecule_per_second": {"r²SCAN+rVV10": [0.8, 4.3, 6.6], "rev-vdW-DF2": [1.3, 4.7, 7.0], "optB88-vdW": [-1.7, 2.3, 5.0], "HSE06-D3(BJ)": [0.3, 3.9, 6.3], "ωB97M-V": [0.2, 3.8, 6.3], "spread": [3.0, 2.4, 2.0]}}, "loss_by_H₂O": {"equation": "C₃H₉OSi* + H₂O → C₃H₁₀OSi + OH*", "doubts": ["Some of these results are doubtful; see the notes after them."], "reaction_energy_with_the_by_product_in_the_gas_eV": {"r²SCAN+rVV10": 0.65, "rev-vdW-DF2": 0.58, "optB88-vdW": 0.78, "HSE06-D3(BJ)": 0.81, "ωB97M-V": 0.76, "spread": "0.23 eV (35%)"}, "vibrations": "calculated", "log10_rate_per_molecule_per_second": {"r²SCAN+rVV10": [-3.2, -2.3, -1.7], "rev-vdW-DF2": [-4.2, -3.1, -2.4], "optB88-vdW": [-4.2, -3.1, -2.4], "HSE06-D3(BJ)": [-5.4, -4.1, -3.2], "ωB97M-V": [-4.8, -3.6, -2.7], "spread": [2.2, 1.8, 1.5]}, "notes_on_the_results": {"doubts": ["A stretch of its way has no located saddle, and a higher one may lie there."]}}}}, "precursor_on_a_full_layer": {"Mo(110)": {"note": "These take the layer as given, though r²SCAN+rVV10 doesn't show it to stay at 150 or 250 or 350 °C.", "doubts": ["Some of these results are doubtful; see the notes after them."], "whole_molecule": {"shortest_distances_Å": {"its C to an inhibitor's H": 2.73}, "height_of_its_In_above_the_undisturbed_layer's_highest_heavy_atom_Å": 2.9, "bader_charge_of_the_bound_molecule_e": 0.01, "binding_energy_eV": {"r²SCAN+rVV10": -0.42, "rev-vdW-DF2": -0.36, "optB88-vdW": -0.51, "spread": "0.15 eV (36%)"}, "vibrations": "estimated", "desorption": {"log10_rate_constant_per_second": {"r²SCAN+rVV10": [12.4, "at once", "at once"], "rev-vdW-DF2": ["at once", "at once", "at once"], "optB88-vdW": [11.3, 12.3, 12.9]}}}, "notes_on_the_results": {"doubts": ["The whole precursor also has a lower state between the inhibitors. In r²SCAN+rVV10 it lies at -1.43 eV from the gas, and a held structure on that way in at +0.06. The rates don't wait in it, and so may be too high where it's cool."]}}}, "precursor_on_a_layer_with_one_molecule_missing": {"Mo(110)": {"note": "These take the layer as given, though r²SCAN+rVV10 doesn't show it to stay at 150 or 250 or 350 °C.", "not_searched": ["No further reaction was searched, since in the learned potential the precursor reacts freely with the face itself."], "whole_molecule": {"shortest_distances_Å": {"its In to the face's Mo": 2.67}, "height_of_its_In_above_the_undisturbed_layer's_highest_heavy_atom_Å": -2.5, "bader_charge_of_the_bound_molecule_e": -0.81, "binding_energy_eV": {"r²SCAN+rVV10": -2.44, "rev-vdW-DF2": -2.08, "optB88-vdW": -2.02, "spread": "0.42 eV (17%)"}, "vibrations": "estimated", "desorption": {"log10_prefactor_per_second_at_250_C": 17.6, "log10_rate_constant_per_second": {"r²SCAN+rVV10": [-10.9, -5.4, -1.7], "rev-vdW-DF2": [-6.7, -2.0, 1.1], "optB88-vdW": [-5.9, -1.4, 1.6], "spread": [5.0, 4.0, 3.3]}}}, "fastest_reaction_by_r²SCAN+rVV10_at_250_C": {"equation": "InCp → In* + C₅H₅*", "sort": "scission of its In–C₅H₅ bond", "lengths_at_its_top_Å": {"In–C, parting": 3.08}, "reaction_energy_eV": {"r²SCAN+rVV10": -2.99, "rev-vdW-DF2": -2.68, "optB88-vdW": -2.53, "spread": "0.46 eV (15%)"}, "vibrations": "estimated", "log10_prefactor_per_second_at_250_C": 13.6}}, "Al₂O₃": {"note": "These take the layer as given, though r²SCAN+rVV10 doesn't show it to stay at 150 or 250 or 350 °C.", "cell": "1.11 nm², with 135 atoms in the slab and its layer, 1×1 k-points and a cutoff of 540 eV", "not_searched": ["The clean face's reaction InCp → In* + C₅H₅* wasn't searched here."], "whole_molecule": {"shortest_distances_Å": {"its In to the face's O": 3.12}, "height_of_its_In_above_the_undisturbed_layer's_highest_heavy_atom_Å": -2.4, "bader_charge_of_the_bound_molecule_e": 0.09, "binding_energy_eV": {"r²SCAN+rVV10": -0.87, "rev-vdW-DF2": -0.76, "optB88-vdW": -1.04, "HSE06-D3(BJ)": -0.99, "ωB97M-V": -0.99, "spread": "0.28 eV (32%)"}, "vibrations": "estimated", "desorption": {"log10_prefactor_per_second_at_250_C": 16.1, "log10_rate_constant_per_second": {"r²SCAN+rVV10": [7.1, 8.8, 10.0], "rev-vdW-DF2": [8.3, 9.8, 10.8], "optB88-vdW": [5.1, 7.2, 8.6], "HSE06-D3(BJ)": [5.6, 7.6, 9.0], "ωB97M-V": [5.6, 7.6, 9.0], "spread": [3.2, 2.6, 2.2]}}}, "fastest_reaction_by_r²SCAN+rVV10_at_250_C": {"equation": "O–H* + InCp → O–In* + CpH", "doubts": ["Some of these results are doubtful; see the notes after them."], "sort": "exchange of its C₅H₅ with the face's O–H", "lengths_at_its_top_Å": {"O–H, parting": 1.31, "H–C, forming": 1.39, "In–O, forming": 3.08}, "reaction_energy_with_the_by_product_in_the_gas_eV": {"r²SCAN+rVV10": -0.55, "rev-vdW-DF2": -0.56, "optB88-vdW": -0.72, "HSE06-D3(BJ)": -0.6, "ωB97M-V": -0.62, "spread": "0.17 eV (31%)"}, "desorption_barrier_of_the_by_product_eV": {"r²SCAN+rVV10": 0.6, "rev-vdW-DF2": 0.53, "optB88-vdW": 0.73, "HSE06-D3(BJ)": 0.67, "ωB97M-V": 0.67, "spread": "0.20 eV (33%)"}, "vibrations": "calculated and estimated", "log10_prefactor_per_second_at_250_C": 12.4, "notes_on_the_results": {"doubts": ["Other bonds changed too, or an inhibitor was pushed up, and the energies include that."]}}, "other_reactions": [{"equation": "O–[C₃H₉Si]* + InCp → O–In* + [C₃H₉Si]C₅H₅, where the inhibitor's group is in square brackets", "r²SCAN+rVV10": {"reaction_energy_with_the_by_product_in_the_gas_eV": 1.85}}]}}, "comparison": {"about": "These are calculated steps on ideal slabs, and no forecast of whether or where a film grows, even where the methods agree. A rule that we built on such steps called 22 of 50 published cases of selective deposition rightly (44%), where always saying “no selectivity” gets 25. What follows comes from the same states as the rates above. The precursor's uptake is how often an empty site gains it for at least a second. Where the bound molecule stays that long, every collision is assumed to count, less any that a calculated saddle before that state turns back. Otherwise it's the collisions times the chance of its likeliest reaction that leaves its central atom there. It has a range where a product can fall back or carry that atom off, or where the whole molecule, if it ignored its neighbours, would fill most sites but leaves within a second, as the further step that uses that state up takes a second or no time. Where r²SCAN+rVV10 has a by-product leave within that second, its calculated exit is the further step, and gives no range. By our own criterion the inhibitor stays where a lone molecule takes the layer's form within 100 s at 100 Pa, and then can't return to the gas within a second. A form that loses an H to a metal, or an acidic one to a bare metallic nitride's N or a metal's adsorbed O (whose hop to the metal is assumed), stays instead unless it's over 0.2 eV uphill in free energy, with that H adsorbed or gone as H₂ at 0.1 Pa, and always where we lack the H's energy. The layer is then taken to be complete, unless heat removes one of its molecules, or takes one over the top of a scission on a metal (other than a β hydrogen's), within a second, which may only thin it, and the precursor then has no rate. Nor has it where a form that wouldn't last crosses such a top, or loses one of two fragments other than H, sooner than it returns to the gas. Otherwise, where no form stays the surface is taken to be clean, though a few molecules may still break there, and where only another form does, whose layer wasn't calculated, the precursor has no rate. A layer is full by our own cut-off on what a further molecule gains, and a missing molecule's site is as it was before the inhibitor came. Further bonds, cross-links and reactions of a molecule's leftover ligands are left out, and only a few sorts of loss were searched. A form that has given off a by-product is assumed not to return, though on a hydroxylated oxide it might, by taking a neighbouring OH's proton.", "the_inhibitor's_fate": {"Mo(110)": {"note": "These leave out a possible way of decomposing, which wasn't searched.", "r²SCAN+rVV10": ["thins or decomposes", "thins or decomposes", "thins or decomposes"], "rev-vdW-DF2": ["thins or decomposes", "thins or decomposes", "thins or decomposes"], "optB88-vdW": ["thins or decomposes", "thins or decomposes", "thins or decomposes"]}, "Al₂O₃": {"r²SCAN+rVV10": ["thins or decomposes", "thins or decomposes", "thins or decomposes"], "rev-vdW-DF2": ["thins or decomposes", "thins or decomposes", "thins or decomposes"], "optB88-vdW": ["stays", "thins or decomposes", "thins or decomposes"], "HSE06-D3(BJ)": ["thins or decomposes", "thins or decomposes", "thins or decomposes"], "ωB97M-V": ["thins or decomposes", "thins or decomposes", "thins or decomposes"]}}, "log10_of_the_precursor's_uptake_on_Mo(110)_over_that_on_Al₂O₃": {"without the inhibitor": {"r²SCAN+rVV10": [1.6, 2.0, 2.3], "rev-vdW-DF2": [2.8, 3.0, 3.1], "optB88-vdW": [0.3, 0.8, 1.2], "spread": [2.5, 2.2, 1.9]}}, "at_250_C": {"the inhibitor": "By r²SCAN+rVV10, on Mo(110) the inhibitor thins or decomposes, and on Al₂O₃ it thins or decomposes. On Mo(110) heat breaks up a better-held molecule of the layer in very roughly 10^-10 s (C₅H₁₄NSi* → CH₂* + C₄H₁₂NSi*, -0.3 eV), though its fragments may rejoin. What that leaves can differ from the calculated gap. On Mo(110) H₂O removes a better-held molecule of the layer in about 10^-1 s (C₅H₁₄NSi* + H₂O → SiMe₃(NMe₂) + OH*, +0.4 eV), which may only thin it, as it's crowded. What that leaves can differ from the calculated gap. On Al₂O₃ heat removes a better-held molecule of the layer in about 10^-4 s (C₃H₉OSi* + H* → C₃H₁₀OSi, +1.6 eV). What that leaves can differ from the calculated gap. On Al₂O₃ H₂O removes a better-held molecule of the layer in very roughly 10^2 s (C₃H₉OSi* + H₂O → C₃H₁₀OSi + OH*, +0.6 eV). What that leaves can differ from the calculated gap.", "without the inhibitor": "By r²SCAN+rVV10, on Mo(110) the precursor binds by 2.7 eV and stays, and is assumed to be taken up at every collision, which is an upper limit, as any barrier on its way in is left out. On Mo(110) its bound state already has a bond far longer than in the gas, and so is partly reacted. On Al₂O₃ the precursor is taken up by reacting (O–H* + InCp → O–In* + CpH), at about 10^2 s⁻¹. Its calculated uptake is at least tenfold faster on Mo(110) by r²SCAN+rVV10 and rev-vdW-DF2, but within tenfold on the two by optB88-vdW. It's over 1 s⁻¹ on both by all 3 methods."}}, "run_times": {"about": "Measured hours of all the calculations that this pair draws on, most of which other records share. A card is a GPU.", "programs": ["dft", "dft", "PET-MAD-S 1.6.0", "simple-dftd3 1.7"], "r²SCAN+rVV10": {"core_hours": 1739.06}, "rev-vdW-DF2": {"core_hours": 154.02}, "optB88-vdW": {"core_hours": 184.24}, "HSE06-D3(BJ)": {"core_hours": 39.27, "card_hours": 0.12}, "ωB97M-V": {"core_hours": 77.45, "card_hours": 0.18}, "searches, and other runs": {"core_hours": 706.37, "card_hours": 0.26}}}